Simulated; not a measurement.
{"formula": "CmMnAsO", "space_group": "P4/nmm", "property": "band gap", "method": {"name": "HSE06, without phonons or spin–orbit coupling, but for the values that name the coupling", "program": "dft", "known_error": "We have no test on such magnets, and in our tests on four magnetic dioxides of actinides HSE06 missed the measured gap by 0.3 eV on average."}, "notes": ["That is with the moments along c, and is only an estimate, since a magnet's band edges may be other states in the two methods.", "The remaining notes are on the crystal's structure and ground state.", "Nearly all the compounds of Cm from which the hull is built are copies of like elements' compounds, so a missing competing phase is likelier than usual.", "r²SCAN can choose the wrong magnetic order, or give one to a crystal that really has none."], "caution": "The crystal's structure or ground state is in some doubt; see the notes after the results.", "values": {"band_gap_eV": 1.45, "gap_type": "indirect", "valence_top_at": "Γ", "conduction_bottom_at": "M", "least_direct_gap_eV": 1.56, "least_direct_gap_at": "Γ", "band_gap_with_spin_orbit_eV": 1.41}, "structure": {"origin_choice": 2, "cell": {"a": 4.019, "c": 8.885}, "sites": [["Cm", "2c", 0.25, 0.25, 0.3688], ["Mn", "2a", 0.75, 0.25, 0], ["As", "2c", 0.25, 0.25, 0.8273], ["O", "2b", 0.75, 0.25, 0.5]], "relaxed_in": "r²SCAN", "starting_structure": "a guess, made by putting other elements into another crystal's structure, with its cell estimated from like compounds, by learned potentials and a fit to DFT's volumes"}, "ground_state": {"method": "r²SCAN", "program": "dft", "energy_above_hull_meV_per_atom": 0, "band_gap_eV": 0.78, "band_gap_with_spin_orbit_eV": 0.74, "magnetic_order": "antiferromagnetic", "kind_of_order_is_decided_in_this_method": false}, "notes_on_the_results": {"notes": ["The gap with spin–orbit coupling is HSE06's, less the 0.04 eV that the coupling takes from the gap in r²SCAN on this structure.", "The remaining notes are on the crystal's structure and ground state.", "Its orders lie further apart than couplings of spins could put them, mostly by their fillings of the 5f orbitals, so the order is in doubt."]}, "run_times": {"this_property": ["HSE06 single point with band energies (8 atoms, 75 k-points, bands at 4 k-points, spin-polarised): 2.6 min on 16 vCPUs (Intel Xeon)."]}}